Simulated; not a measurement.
{"series": "Ions by the loss of X from TiBr3X, in the gas", "what_changes": "the ligand X", "about": "These values are gathered from the members' own records, and the series may have further members that aren't given here. A pair of members is compared in the methods that have both. The methods disagree on it if two put it in opposite orders, each by more than any stated margin, and it's otherwise too close to tell if one is within that margin. Signs are counted likewise. A percentage is null where the mean size is within the margin. Agreement between methods doesn't show that they're right.", "quantities": [{"quantity": "the threshold at 0 K of dissociative attachment, with the electron on what is lost, in eV", "methods_and_checks": ["A threshold is the least energy that an electron has to bring for the parts at rest, with no barrier or resonance calculated, and a negative one means that the step gives out energy. Single points in PySCF, in a triple-zeta basis with diffuse functions (quadruple zeta for CCSD(T)), on ωB97X-D3(BJ) structures, with a shared spin–orbit shift and, unless the value is vertical, zero-point energy. A member may never have been made. Each ion has the lowest form that any start reached. Other isomers weren't searched for, and may lie lower. Thresholds of attachment aren't checked against measurements."], "members": [{"member": "e⁻ + TiCpBr3 → TiBr3 + Cp⁻ (X = Cp)", "ωB97M-V": 1.21, "PBE0-D3(BJ)": 1.41, "r²SCAN-D4": 1.54, "B2GP-PLYP-D3(BJ)": 1.81}, {"member": "e⁻ + Ti(MeCp)Br3 → TiBr3 + MeCp⁻ (X = MeCp, methylcyclopentadienyl)", "ωB97M-V": 1.43, "PBE0-D3(BJ)": 1.62, "r²SCAN-D4": 1.72, "B2GP-PLYP-D3(BJ)": 2.05}, {"member": "e⁻ + TiClBr3 → TiBr3 + Cl⁻ (X = Cl)", "note": "ωB97M-V is 0.47 eV from CCSD(T) for this value, so the main value is unsure. CCSD(T) is unsure, since its triples move it by 0.70 eV for this value.", "ωB97M-V": 0.01, "PBE0-D3(BJ)": 0.28, "r²SCAN-D4": 0.59, "B2GP-PLYP-D3(BJ)": 0.62, "CCSD(T)": 0.49}, {"member": "e⁻ + TiBr4 → TiBr3 + Br⁻ (X = Br)", "note": "ωB97M-V is 0.48 eV from CCSD(T) for this value, so the main value is unsure. CCSD(T) is unsure, since its triples move it by 0.75 eV for this value.", "ωB97M-V": -0.39, "PBE0-D3(BJ)": -0.11, "r²SCAN-D4": 0.19, "B2GP-PLYP-D3(BJ)": 0.31, "CCSD(T)": 0.09}], "agreement": {"margin": 0.05, "all methods": {"on_each_member's_sign": {"agree": 2, "disagree": 1, "too_close_to_tell": 1}, "on_each_pair's_order": {"agree": 6, "disagree": 0}}, "PBE0-D3(BJ) against ωB97M-V": {"on_each_member's_sign": {"agree": 3, "disagree": 0, "too_close_to_tell": 1}, "on_each_pair's_order": {"agree": 6, "disagree": 0}, "mean_difference": 0.235, "mean_absolute_difference_as_percent_of_the_mean_size": 30.9, "mean_absolute_difference_in_changes_between_members_as_percent_of_their_mean_size": 5.1}, "r²SCAN-D4 against ωB97M-V": {"on_each_member's_sign": {"agree": 2, "disagree": 1, "too_close_to_tell": 1}, "on_each_pair's_order": {"agree": 6, "disagree": 0}, "mean_difference": 0.445, "mean_absolute_difference_as_percent_of_the_mean_size": 58.6, "mean_absolute_difference_in_changes_between_members_as_percent_of_their_mean_size": 16.8}, "B2GP-PLYP-D3(BJ) against ωB97M-V": {"on_each_member's_sign": {"agree": 2, "disagree": 1, "too_close_to_tell": 1}, "on_each_pair's_order": {"agree": 6, "disagree": 0}, "mean_difference": 0.632, "mean_absolute_difference_as_percent_of_the_mean_size": 83.2, "mean_absolute_difference_in_changes_between_members_as_percent_of_their_mean_size": 4.7}, "CCSD(T) against ωB97M-V": {"on_each_member's_sign": {"agree": 0, "disagree": 1, "too_close_to_tell": 1}, "on_each_pair's_order": {"agree": 1, "disagree": 0}, "mean_difference": 0.48, "mean_absolute_difference_as_percent_of_the_mean_size": 240.0, "mean_absolute_difference_in_changes_between_members_as_percent_of_their_mean_size": 0.0}}}, {"quantity": "the threshold at 0 K of dissociative ionisation, in eV", "methods_and_checks": ["A threshold is the least energy that an electron has to bring for the parts at rest, with no barrier or resonance calculated, and a negative one means that the step gives out energy. Single points in PySCF, in a triple-zeta basis with diffuse functions (quadruple zeta for CCSD(T)), on ωB97X-D3(BJ) structures, with a shared spin–orbit shift and, unless the value is vertical, zero-point energy. A member may never have been made. Each ion has the lowest form that any start reached. Other isomers weren't searched for, and may lie lower. The check that follows covers only the members that are marked as within it. On 16 measured thresholds of dissociative ionisation (of halomethanes, three hydrides and three carbonyls), ωB97M-V is off by a mean of 0.25 eV (2.1%), which passes the limit of 3% that was set beforehand, as do its trends."], "members": [{"member": "e⁻ + TiCpBr3 → TiBr3⁺ + Cp + 2 e⁻ (X = Cp)", "ωB97M-V": 11.94, "PBE0-D3(BJ)": 11.82, "r²SCAN-D4": 11.6, "B2GP-PLYP-D3(BJ)": 11.95}, {"member": "e⁻ + Ti(MeCp)Br3 → TiBr3⁺ + MeCp + 2 e⁻ (X = MeCp, methylcyclopentadienyl)", "ωB97M-V": 11.97, "PBE0-D3(BJ)": 11.85, "r²SCAN-D4": 11.6, "B2GP-PLYP-D3(BJ)": 12.01}, {"member": "e⁻ + TiClBr3 → TiBr3⁺ + Cl + 2 e⁻ (X = Cl)", "ωB97M-V": 12.54, "PBE0-D3(BJ)": 12.49, "r²SCAN-D4": 12.53, "B2GP-PLYP-D3(BJ)": 12.43, "CCSD(T)": 12.51}, {"member": "e⁻ + TiBr4 → TiBr3⁺ + Br + 2 e⁻ (X = Br)", "ωB97M-V": 11.78, "PBE0-D3(BJ)": 11.84, "r²SCAN-D4": 11.9, "B2GP-PLYP-D3(BJ)": 11.84, "CCSD(T)": 11.85}], "agreement": {"margin": 0.05, "all methods": {"on_each_member's_sign": {"agree": 4, "disagree": 0}, "on_each_pair's_order": {"agree": 3, "disagree": 2, "too_close_to_tell": 1}}, "PBE0-D3(BJ) against ωB97M-V": {"on_each_member's_sign": {"agree": 4, "disagree": 0}, "on_each_pair's_order": {"agree": 3, "disagree": 0, "too_close_to_tell": 3}, "mean_difference": -0.0575, "mean_absolute_difference_as_percent_of_the_mean_size": 0.7, "mean_absolute_difference_in_changes_between_members_as_percent_of_their_mean_size": 26.4}, "r²SCAN-D4 against ωB97M-V": {"on_each_member's_sign": {"agree": 4, "disagree": 0}, "on_each_pair's_order": {"agree": 3, "disagree": 2, "too_close_to_tell": 1}, "mean_difference": -0.15, "mean_absolute_difference_as_percent_of_the_mean_size": 1.7, "mean_absolute_difference_in_changes_between_members_as_percent_of_their_mean_size": 77.9}, "B2GP-PLYP-D3(BJ) against ωB97M-V": {"on_each_member's_sign": {"agree": 4, "disagree": 0}, "on_each_pair's_order": {"agree": 5, "disagree": 0, "too_close_to_tell": 1}, "mean_difference": 0.0, "mean_absolute_difference_as_percent_of_the_mean_size": 0.5, "mean_absolute_difference_in_changes_between_members_as_percent_of_their_mean_size": 23.4}, "CCSD(T) against ωB97M-V": {"on_each_member's_sign": {"agree": 2, "disagree": 0}, "on_each_pair's_order": {"agree": 1, "disagree": 0}, "mean_difference": 0.02, "mean_absolute_difference_as_percent_of_the_mean_size": 0.4, "mean_absolute_difference_in_changes_between_members_as_percent_of_their_mean_size": 13.2}}}, {"quantity": "the threshold at 0 K of dissociative attachment, with the electron on what remains, in eV", "methods_and_checks": ["A threshold is the least energy that an electron has to bring for the parts at rest, with no barrier or resonance calculated, and a negative one means that the step gives out energy. Single points in PySCF, in a triple-zeta basis with diffuse functions (quadruple zeta for CCSD(T)), on ωB97X-D3(BJ) structures, with a shared spin–orbit shift and, unless the value is vertical, zero-point energy. A member may never have been made. Each ion has the lowest form that any start reached. Other isomers weren't searched for, and may lie lower. Thresholds of attachment aren't checked against measurements."], "members": [{"member": "e⁻ + TiCpBr3 → TiBr3⁻ + Cp (X = Cp)", "note": "ωB97M-V lies 0.34 eV outside the other functionals' range for this value, so the main value is unsure. In smaller compounds of transition metals where it did so, CCSD(T) usually lay towards the others.", "ωB97M-V": 0.55, "PBE0-D3(BJ)": 0.88, "r²SCAN-D4": 1.19, "B2GP-PLYP-D3(BJ)": 1.47}, {"member": "e⁻ + Ti(MeCp)Br3 → TiBr3⁻ + MeCp (X = MeCp, methylcyclopentadienyl)", "note": "ωB97M-V lies 0.33 eV outside the other functionals' range for this value, so the main value is unsure. In smaller compounds of transition metals where it did so, CCSD(T) usually lay towards the others.", "ωB97M-V": 0.58, "PBE0-D3(BJ)": 0.91, "r²SCAN-D4": 1.19, "B2GP-PLYP-D3(BJ)": 1.52}, {"member": "e⁻ + TiClBr3 → TiBr3⁻ + Cl (X = Cl)", "note": "ωB97M-V is 0.66 eV from CCSD(T) for this value, so the main value is unsure. CCSD(T) is unsure, since its triples move it by 1.15 eV for this value.", "ωB97M-V": 1.15, "PBE0-D3(BJ)": 1.55, "r²SCAN-D4": 2.13, "B2GP-PLYP-D3(BJ)": 1.94, "CCSD(T)": 1.82}, {"member": "e⁻ + TiBr4 → TiBr3⁻ + Br (X = Br)", "note": "ωB97M-V is 0.76 eV from CCSD(T) for this value, so the main value is unsure. CCSD(T) is unsure, since its triples move it by 1.19 eV for this value.", "ωB97M-V": 0.39, "PBE0-D3(BJ)": 0.9, "r²SCAN-D4": 1.49, "B2GP-PLYP-D3(BJ)": 1.36, "CCSD(T)": 1.15}], "agreement": {"margin": 0.05, "all methods": {"on_each_member's_sign": {"agree": 4, "disagree": 0}, "on_each_pair's_order": {"agree": 3, "disagree": 2, "too_close_to_tell": 1}}, "PBE0-D3(BJ) against ωB97M-V": {"on_each_member's_sign": {"agree": 4, "disagree": 0}, "on_each_pair's_order": {"agree": 3, "disagree": 0, "too_close_to_tell": 3}, "mean_difference": 0.393, "mean_absolute_difference_as_percent_of_the_mean_size": 58.8, "mean_absolute_difference_in_changes_between_members_as_percent_of_their_mean_size": 26.4}, "r²SCAN-D4 against ωB97M-V": {"on_each_member's_sign": {"agree": 4, "disagree": 0}, "on_each_pair's_order": {"agree": 3, "disagree": 2, "too_close_to_tell": 1}, "mean_difference": 0.833, "mean_absolute_difference_as_percent_of_the_mean_size": 124.7, "mean_absolute_difference_in_changes_between_members_as_percent_of_their_mean_size": 78.4}, "B2GP-PLYP-D3(BJ) against ωB97M-V": {"on_each_member's_sign": {"agree": 4, "disagree": 0}, "on_each_pair's_order": {"agree": 5, "disagree": 0, "too_close_to_tell": 1}, "mean_difference": 0.905, "mean_absolute_difference_as_percent_of_the_mean_size": 135.6, "mean_absolute_difference_in_changes_between_members_as_percent_of_their_mean_size": 24.2}, "CCSD(T) against ωB97M-V": {"on_each_member's_sign": {"agree": 2, "disagree": 0}, "on_each_pair's_order": {"agree": 1, "disagree": 0}, "mean_difference": 0.715, "mean_absolute_difference_as_percent_of_the_mean_size": 92.9, "mean_absolute_difference_in_changes_between_members_as_percent_of_their_mean_size": 11.8}}}]}